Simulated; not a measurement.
{"formula": "AgTiF6", "space_group": "P-1", "property": "band gap and magnetic moments under pressure", "method": {"name": "r²SCAN, from cells of slightly less and more volume with the shape and atoms relaxed, at 0 K", "program": "dft", "known_error": "In our tests of r²SCAN on nine mostly stiff crystals without moments, the gap's dE/d ln V was on average 1.0 eV from the measured one and its dE/dP 7 meV per GPa, though a soft crystal's error per GPa can be many times that, and those tests say nothing of a magnet's slopes."}, "notes": ["The remaining notes are on the crystal's structure and ground state.", "r²SCAN can choose the wrong magnetic order, or give one to a crystal that really has none."], "caution": "Some of these results are doubtful; see the notes after them.", "values": {"gap_slope_with_pressure_meV_per_GPa": -16.1, "gap_slope_with_log_volume_eV": 0.29, "least_direct_gap_slope_with_log_volume_eV": 0.27, "log_moment_slope_with_log_volume": -0.04, "hydrostatic_bulk_modulus_GPa": 18.0}, "structure": {"cell": {"a": 5.07, "b": 5.2, "c": 5.788, "alpha": 93.59, "beta": 116.8, "gamma": 119.23}, "sites": [["Ag", "1a", 0, 0, 0], ["Ti", "1g", 0, 0.5, 0.5], ["F", "2i", 0.1271, 0.3988, 0.2635], ["F", "2i", 0.1506, 0.2946, 0.7118], ["F", "2i", 0.474, 0.8818, 0.7291]], "relaxed_in": "r²SCAN", "starting_structure": "a measured one from the Crystallography Open Database"}, "ground_state": {"method": "r²SCAN", "program": "dft", "energy_above_hull_meV_per_atom": 0, "band_gap_eV": 1.05, "magnetic_order": "antiferromagnetic"}, "notes_on_the_results": {"notes": ["With 2% less and more volume (steps of 0.02 in ln V), and the shape and atoms relaxed, in the same magnetic order, the pressure changes by +0.40 and −0.32 GPa, which is a bulk modulus of 18.0 GPa. Each 1% of volume changes a by 0.37%, b by 0.70% and c by −0.03%, and the angles too.", "The r²SCAN gap changes by −5 meV when squeezed and by +6 meV when stretched, so dE/d ln V is 0.29 eV and dE/dP is −16.1 meV per GPa.", "The least direct gap changes by −5 meV when squeezed and by +6 meV when stretched, so its dE/d ln V is 0.27 eV and its dE/dP is −14.8 meV per GPa.", "The integral of the spin density's size, which is 0.13 μB per atom, changes by +0.07% when squeezed and by −0.09% when stretched, so d ln m/d ln V is −0.04.", "A slope of under 1 eV in the volume is within the method's error, so even its sign is unsure.", "The remaining notes are on the crystal's structure and ground state.", "Without a U, the gap in r²SCAN of a compound with moments on an open d shell can be several times too narrow."]}, "run_times": {"this_property": ["r²SCAN relaxation in a fixed cell, 11 runs (16 atoms, 196 k-points, spin-polarised): from 35 s (4 steps) to 71 s (5 steps) on 16 vCPUs (AMD EPYC), summing to 9.7 min.", "r²SCAN single point with band energies, 3 runs (16 atoms, 196 k-points, bands at 96 k-points, spin-polarised): 29 to 34 s each on 16 vCPUs (AMD EPYC), summing to 95 s.", "Together these used 3.0 vCPU-hours."]}}